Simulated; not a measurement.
{"formula": "Pd2TiIn", "space_group": "Fm-3m", "property": "relaxed structure and ground state", "method": {"name": "PBE0", "program": "dft", "in_general": "The crystal is relaxed with density functional theory in a plane-wave PAW code, using PBE0, a hybrid functional with a quarter of exact exchange, with spin. DFT starts from a learned potential's guess (PET-MAD or PET-OMat) where that lies near the starting structure, and from the starting structure too where the guess goes far. A few collinear magnetic orders are tried wherever a moment survives, and the relaxation keeps the starting symmetry unless such an order lowers it. All this is at 0 K, for perfectly ordered crystals, without zero-point energy, spin–orbit coupling, a Hubbard U or long-range dispersion forces. Here r²SCAN relaxes each crystal first and searches its magnetic orders. PBE0 then relaxes it again on a coarser k-mesh, and its energy is corrected to the usual mesh by the change that r²SCAN shows between the two. In HSE06, where we tested it, that leaves an error of about 2 meV per atom in an insulator, and up to 20 in a metal. Where both functionals give a crystal no moments and a gap of over 0.15 eV, and r²SCAN shows that the coarser mesh displaces its structure, that is corrected in the same way.", "caveats": ["In a magnetic alloy or element, PBE0 has several states of the d orbitals, and one of lower symmetry may lie below this one. In our tests in HSE06 one did in four of eight such metals, by 0.04 to 0.21 eV per atom."]}, "notes": ["In a magnetic alloy or element, PBE0 has several states of the d orbitals, and one of lower symmetry may lie below this one. In our tests in HSE06 one did in four of eight such metals, by 0.04 to 0.21 eV per atom.", "PBE0 began from r²SCAN's result, and ran on a coarser k-mesh. Its energy is corrected to the usual mesh by the change that r²SCAN shows between the two, which in a metal leaves it uncertain by 5 to 20 meV per atom."], "values": {"volume_Å3_per_atom": 16.55, "density_g_per_cm3": 9.42, "band_gap_eV": 0.0, "magnetic_order": "ferromagnetic", "net_spin_moment_μB_per_formula_unit": 1.26, "largest_atomic_spin_moment_μB": 0.91}, "structure": {"cell": {"a": 6.421}, "sites": [["Pd", "8c", 0.25, 0.25, 0.25], ["Ti", "4a", 0, 0, 0], ["In", "4b", 0.5, 0.5, 0.5]], "relaxed_in": "PBE0", "starting_structure": "a calculated one from the Materials Cloud three-dimensional crystals database, as copied in the data set Massive Atomic Diversity", "before_relaxation": {"space_group": "Fm-3m", "cell": {"a": 6.359}, "sites": [["Pd", "8c", 0.25, 0.25, 0.25], ["Ti", "4a", 0, 0, 0], ["In", "4b", 0.5, 0.5, 0.5]]}}, "notes_on_the_results": {"notes": ["Relaxed Pd₂TiIn: space group Fm-3m, 4 atoms in the primitive cell, 16.55 Å³ per atom, 9.42 g/cm³", "Neighbours: Pd has 4 In at 2.78 Å, 4 Ti at 2.78 Å and 6 Pd at 3.21 Å. Ti has 8 Pd at 2.78 Å and 6 In at 3.21 Å. In has 8 Pd at 2.78 Å and 6 Ti at 3.21 Å.", "Formation energy: −0.715 eV per atom, from fcc Pd (space group Fm-3m, ferromagnetic in the lowest state that our search found in PBE0, unlike the real metal), ω-Ti (space group P6/mmm; PBE0 puts this form 12 meV per atom lower than hcp Ti) and tetragonal In (space group I4/mmm).", "Magnetism: ferromagnetic, with a net moment of 1.26 μB per formula unit (μ₀M = 0.221 T). The moments within atomic spheres, whose radii are about 0.4 of each atom's shortest bond and so grow with it, are Pd 0.06, Ti 0.91 μB. r²SCAN gives smaller moments or none. These came from a start with parallel high spins in PBE0, which ended 5 meV per atom below its run from r²SCAN's state, before any atom moved. Opposed spins of that size weren't tried, so they may lie lower.", "r²SCAN had relaxed the crystal to 16.39 Å³ per atom.", "Band gap (PBE0): none, so it is a metal."]}, "run_times": {"this_calculation": ["r²SCAN single point, 18 runs: from 4 s (4 atoms, 8×8×8 k-mesh, light settings) to 13 s (4 atoms, 15×15×15 k-mesh, spin-polarised) on 4 vCPUs (AMD EPYC), summing to 2.2 min.", "r²SCAN relaxation, 3 runs (4 atoms, 4 steps): from 8 s (8×8×8 k-mesh, spin-polarised) to 12 s (15×15×15 k-mesh) on 4 vCPUs (AMD EPYC), summing to 29 s.", "PBE0 single point, 3 runs (4 atoms, 7×7×7 k-mesh): from 46 s to 92 s (spin-polarised) on 16 vCPUs, summing to 3.5 min.", "PBE0 relaxation, 2 runs (4 atoms, 7×7×7 k-mesh, 4 steps): 82 s and 4.1 min (spin-polarised) on 16 vCPUs.", "Together these used 2.6 vCPU-hours."]}}